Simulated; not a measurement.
{"formula": "Rb2LiGaAs2", "space_group": "Ibam", "property": "effective masses", "method": {"name": "r²SCAN+rVV10 without spin–orbit coupling or phonons, as the bare bands' conductivity masses, averaged over each edge's carriers at 300 K", "program": "The DFT code and BoltzTraP2 26.3.1", "known_error": "In our tests against HSE06 with spin–orbit coupling, r²SCAN's mean masses were 8% off for the electrons of 12 semiconductors and 13% off for the holes of nine, which were mostly too light."}, "notes": ["A carrier's mass is the harmonic mean over directions.", "The distance to the next band is the least at one k-point, among the states within 0.1 eV of the edge.", "Coordinates of k are in the reciprocal axes of the conventional cell.", "The remaining notes are on the crystal's structure and ground state.", "The gap in r²SCAN+rVV10 is typically 20 to 30% too narrow, by our tests."], "caution": "Some of these results are doubtful; see the notes after them.", "values": {"electron_mass_mₑ": 0.66, "electron_masses_by_direction_mₑ": {"along c": 0.32, "along a": 0.74, "along b": 18}, "electron_density_of_states_mass_mₑ": 2.7, "effective_density_of_conduction_states_at_300_K_per_cm3": 1.1e+20, "conduction_bottom_at": "near k = (0.5, 0.42, 0.42)", "distance_to_the_next_conduction_band_eV": 0.0, "hole_mass_mₑ": 0.88, "hole_masses_by_direction_mₑ": {"along a": 0.44, "along c": 0.99, "along b": 7.8}, "hole_density_of_states_mass_mₑ": 1.4, "effective_density_of_valence_states_at_300_K_per_cm3": 4e+19, "valence_top_at": "zone-boundary point k = (0, 1, 0)", "distance_to_the_next_valence_band_eV": 0.1}, "structure": {"cell": {"a": 6.392, "b": 15.546, "c": 6.399}, "sites": [["Rb", "8j", 0.232, 0.1723, 0], ["Li", "4a", 0, 0, 0.25], ["Ga", "4b", 0.5, 0, 0.25], ["As", "8j", 0.2234, 0.4129, 0]], "relaxed_in": "r²SCAN+rVV10", "starting_structure": "a calculated one, made by putting other elements into a structure from the Materials Project or the Crystallography Open Database and relaxing it with the learned potential PET-OMat"}, "ground_state": {"method": "r²SCAN+rVV10", "program": "dft", "energy_above_hull_meV_per_atom": 0, "magnetic_order": "none"}, "notes_on_the_results": {"notes": ["HSE06 puts the conduction bottom at Γ, so the electrons' masses may differ from these."]}, "run_times": {"this_property": ["r²SCAN+rVV10 single point with band energies, 2 runs (12 atoms, 32 k-points): 11 s (bands at 1 k-point) and 21 s (bands at 34 k-points) on 4 vCPUs (Intel Xeon).", "r²SCAN+rVV10 single point with band energies, 5 runs (12 atoms, 32 k-points): from 8 s (bands at 255 k-points) to 33 s (bands at 320 k-points) on 16 vCPUs, summing to 86 s.", "BoltzTraP2, band interpolation and Boltzmann transport (12 atoms, 5 bands, 705 irreducible k-points): 20 s on 4 vCPUs (AMD EPYC).", "Together these used 26 vCPU-minutes."]}}